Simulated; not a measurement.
{"formula": "CdS", "space_group": "P6_3mc", "property": "point defect", "of": {"defect": "Li on Cd's site", "site": ["Cd", "2b", "1/3", "2/3", 0.2502]}, "method": {"name": "HSE06 supercell at one k-point, with the atoms held where r²SCAN+rVV10 left them after a search in PBEsol, and corrected for its size", "program": "VASP 6.6.1, with our DFT code for the band gap and the permittivities, and pydefect 0.10.1 for the correction", "known_error": "Only two deep acceptors' levels were checked, which were 0.06 and 0.13 eV deeper than measured."}, "notes": ["Charges from +1 to −1 were calculated, in a supercell of 56 atoms whose images lie 11.0 Å apart. There, at one mean-value k-point, away from Γ, VASP relaxed eleven defect structures with PBEsol, and then, with r²SCAN+rVV10, the best at each charge that the defect held. A relaxation stops, often at its first step in the second functional, once it is predicted to gain under 4 meV more in the first or 8 meV in the second, and that gain is counted. One that runs out of steps may have up to 50 meV left. The size correction (after Kumagai and Oba) uses a static permittivity of 8.7 to 9.0 by axis. Of two sites it is on the one that is lowest at a charge of −1, by 0.00 eV in PBEsol. Its other charges were started only there, and on another site its levels may differ.", "This Li has no valence electron left to give once the defect's charge is −1, so at +1 the further holes are on the host's atoms. Only the nearest neighbours are listed, so longer bonds may be left out.", "The remaining notes are on the crystal's structure and ground state.", "A crystal with this formula and space group has been made, but this one began from another, predicted structure, and needn't have the same arrangement of atoms.", "The gap in r²SCAN+rVV10 is typically 20 to 30% too narrow, by our tests."], "structure": {"cell": {"a": 4.141, "c": 13.489}, "sites": [["Cd", "2a", 0, 0, 0], ["Cd", "2b", "1/3", "2/3", 0.2502], ["S", "2a", 0, 0, 0.188], ["S", "2b", "1/3", "2/3", 0.4382]], "relaxed_in": "r²SCAN+rVV10", "starting_structure": "a calculated one from the Alexandria database"}, "values": {"host_band_gap_eV": 2.18, "stable_charges": [1, -1], "transition_levels": [{"charges": "+1/-1", "above_valence_band_eV": 0.41, "below_conduction_band_eV": 1.78}]}, "ground_state": {"method": "r²SCAN+rVV10", "program": "our DFT code", "energy_above_hull_meV_per_atom": 0, "magnetic_order": "none"}, "notes_on_the_results": {"notes": ["VASP then ran HSE06 on four of the defect's structures and on the perfect cell, with the atoms held. Those are the states that were stable in r²SCAN or might become so, and the hybrid hasn't tested any other charge. The valence-band top is the perfect cell's highest level, moved by r²SCAN's step from its k-point to the true top, and the gap of 2.2 eV is HSE06's by our DFT code.", "As the Fermi level rises through the gap, the defect's charge goes from +1 to −1. (+1/−1) lies 0.41 eV above the valence-band top and 1.78 eV below the conduction-band bottom. It takes more than one electron at once (negative U), and there the charge 0 lies 0.22 eV higher.", "Counting from the valence-band top, the study from r²SCAN+rVV10's energies, in the same gap, has (+1/−1) at 0.22 eV.", "At a charge of −1, it has 4 S at 2.44 Å, where Cd had 4 S at 2.53 Å. At a charge of +1, it has 4 S at 2.30 to 2.42 Å, where Cd had 4 S at 2.53 Å, and lies 0.4 Å off the site, and 2 S atoms have moved 1.0 to 1.1 Å off their sites, and two S have formed a bond of 2.11 Å."]}, "run_times": {"this_property": ["Our DFT code, r²SCAN single point, 2 runs (8 atoms): 5 s (72 k-points) and 13 s (243 k-points) on 4 vCPUs (AMD EPYC).", "Our DFT code, r²SCAN single point with band energies, 3 runs (8 atoms): from 8 s (72 k-points, bands at 46 k-points) to 10 s (147 k-points, bands at 4 k-points) on 4 vCPUs (AMD EPYC), summing to 27 s.", "Our DFT code, HSE06 single point (8 atoms, 72 k-points): 27 s on 16 vCPUs (AMD EPYC).", "Our DFT code, r²SCAN DFPT Γ-point phonons, permittivity and Born charges with their ground state (8 atoms, 98 k-points, 300-point k-mesh for the density and further k-points of its own for the field's response): 65 s on 16 vCPUs (AMD EPYC).", "pydefect, finite-size charge corrections, 16 runs: 2 to 4 s each on 4 vCPUs, summing to 36 s.", "Its runs, timed or not, include those on the perfect crystal, and the semilocal search for the defect's structures."]}}